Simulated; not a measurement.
{"formula": "Mn2CoGe", "space_group": "Imm2", "property": "pair of antisites", "of": {"defect": "Co and Mn on each other's sites", "charge": 0}, "method": {"name": "r²SCAN supercell, relaxed in a fixed cell", "program": "dft", "known_error": "It wasn't checked against measurement; in seven tests a larger cell changed it by up to 0.34 eV, and may change it by more where the two atoms aren't neighbours or leave their sites."}, "notes": ["Those differ slightly, which adds to the error of any difference between the runs, and can by itself fail a check.", "Two nearby atoms of unlike elements, from among Co, Ge and Mn, were exchanged in an antiferromagnetic supercell of 64 atoms that repeats every 10.4 Å, and all atoms were relaxed in the fixed cell.", "An element's sites are numbered in the order in which the structure lists them.", "The remaining notes are on the crystal's structure and ground state.", "r²SCAN puts the magnetic metals Cr, Fe and Co too low in energy beside many of their compounds, so one that has been made can seem unstable, most of all where that element is among its competing phases.", "r²SCAN can give a metal moments that are too large, or that the real one lacks, and can choose the wrong order.", "r²SCAN's large moments on Mn made several metals' volumes over 5% too large in our tests."], "caution": "The crystal's structure or ground state is in some doubt; see the notes after the results.", "values": {"energy_to_exchange_two_nearby_atoms_eV": 0.2}, "structure": {"cell": {"a": 3.331, "b": 3.972, "c": 7.922}, "sites": [["Mn", "2a", 0, 0, 0], ["Mn", "2b", 0, 0.5, 0.2505], ["Co", "2a", 0, 0, 0.5023], ["Ge", "2b", 0, 0.5, 0.7566]], "relaxed_in": "r²SCAN", "starting_structure": "a calculated one from the Materials Project"}, "ground_state": {"method": "r²SCAN", "program": "dft", "energy_above_hull_meV_per_atom": 92, "magnetic_order": "antiferromagnetic"}, "notes_on_the_results": {"notes": ["The cheapest pair is Co–Mn2 (2.58 Å), whose exchange takes 0.20 eV.", "The mean distance to the atoms that were nearest to each site goes from 2.66 to 2.67 Å with Mn on Co's site (7 Mn, 1 Co and 4 Ge, which end at 2.52 to 2.84 Å) and from 2.66 to 2.63 Å with Co on Mn2's site (5 Mn, 3 Co and 4 Ge, which end at 2.49 to 2.85 Å).", "The exchanged atoms' moments: Mn +3.3 μB, against −3.4 on its own site; Co +1.4 μB, against −1.8 on its own site. Each is counted in a sphere whose size follows the atom's shortest bond, so part of a change can come from that. It has a net moment of 9.66 μB.", "A learned potential (PET-OMat) gave DFT its first guesses, and found no other low minimum by pushing the atoms around this pair, leaving aside any in which it goes back. Also relaxed: Co–Mn2 (2.82 Å), 0.33 eV higher; Co–Ge (2.56 Å), 0.41 eV higher; Co–Mn1 (2.59 Å), 0.41 eV higher; Ge–Mn1 (2.63 Å), 0.47 eV higher; Ge–Mn1 (2.77 Å), 0.53 eV higher; Co–Ge (2.83 Å), 0.63 eV higher; Ge–Mn2 (2.59 Å), 0.72 eV higher. That comparison is only on the relaxation's coarser k-points.", "The remaining notes are on the crystal's structure and ground state.", "The crystal's relaxation began in space group F-43m with 4 atoms in the primitive cell, and didn't keep that symmetry.", "Against the structure on which the magnetic orders were first compared, the lowest one's relaxation strains the crystal by up to 28.0%."]}, "run_times": {"this_property": ["The learned potential PET-OMat, relaxations of a supercell with an antisite pair (64 atoms, 8 defect positions): 45 s on 16 vCPUs (AMD EPYC).", "r²SCAN relaxation in a fixed cell, with its SCF unconverged, 2 runs (64 atoms, 16 k-points, spin-polarised): 22 to 23 min each on 16 vCPUs (AMD EPYC).", "r²SCAN relaxation in a fixed cell, 2 runs (64 atoms, 16 k-points, spin-polarised): 2.2 h (9 steps) and 2.7 h (6 steps) on 32 vCPUs (AMD EPYC).", "r²SCAN single point, 9 runs (spin-polarised): from 16 s (8 atoms, 1,536 k-points) to 2.6 min (64 atoms, 16 k-points) on 16 vCPUs (AMD EPYC), summing to 13 min.", "r²SCAN single point (8 atoms, 128 k-points, spin-polarised): 12 s on 4 vCPUs (AMD EPYC).", "r²SCAN single point (64 atoms, 192 k-points, spin-polarised): 7.0 min on 32 vCPUs (AMD EPYC).", "r²SCAN single point, with its SCF unconverged, 3 runs (64 atoms, 16 k-points, spin-polarised): 15 to 22 min each on 16 vCPUs (AMD EPYC), summing to 56 min.", "r²SCAN single point, 3 runs (64 atoms, 16 k-points, spin-polarised): 19 to 43 min each on 32 vCPUs (AMD EPYC), summing to 94 min.", "r²SCAN relaxation in a fixed cell, 10 runs (64 atoms, 16 k-points, spin-polarised): from 2.0 min to 3.6 min (both of those: 5 steps) on 16 vCPUs (AMD EPYC), summing to 27 min.", "Together these used 248 vCPU-hours.", "Its runs, timed or not, include those on the perfect crystal."]}}